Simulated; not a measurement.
{"material": "amorphous Er₂Ti₂O₇ on 4H-SiC", "family": "amorphous insulators on GaN and silicon carbide", "design": {"channel": "4H-SiC", "host": "Ti", "guest": "Er", "share": 0.5, "nitrogen": 0}, "what": "one periodic stack of amorphous Er₂Ti₂O₇ and 4H-SiC(0001), with two interfaces", "formula": "Er18Ti18C120H24O75Si120", "method": "Quenched from the melt with the learned potential PET-MAD, and partly relaxed in r²SCAN (our DFT code) with the channel's inner planes held. The barriers use this stack's line-up, HSE06 edges for the channel, and dielectric-dependent PBE0 edges for the vibrating glass. The channel is two mirrored halves, whose backs are capped with hydrogen and face each other across a gap.", "check_against_measurements": {"summary": "Barriers for holes were compared with 18 photoemission values from three groups, mostly of simple oxides on GaN. A change of insulator within one group's values was 0.63 eV off, against 1.03 eV for predicting no change, but among the metal oxides alone it was hardly better than predicting no change. Barriers for electrons failed the same check (1.6 eV off, no better than no change), and oxynitrides, the interface's own dipole and the other properties are unchecked.", "properties": {"barrier for holes": {"bar": "missed, with an error in a change of 0.63 eV, where 0.5 was allowed and predicting no change gives 1.03", "least_change_taken_as_resolved": "0.65 eV"}}, "failed": {"barrier for electrons": "an error in a change of 1.63 eV, against a bar of 0.50 and 1.60 for predicting no change"}}, "known_limit": "Against 12 measured cases on GaN and SiC, ten of this method's conduction edges were within about 0.8 eV, as often high as low. MgO's was about 3 eV too low, and that of an oxide of Al and Ti 1.5 eV too high. So a change in the barrier for electrons between insulators was no better than predicting none. Where our DFT code holds a lanthanide's 4f shell in the core, it uses pslibrary's PAW files with an added f projector. That projector was set by agreement with VASP, so a repeat in VASP isn't wholly independent.", "caveats": ["The learned potential treated Er as Y. DFT has Er with its 4f shell in the core, so the edges leave out any 4f levels.", "By our own rule, a cell is partly crystallised if its cations' strongest Bragg peak is over half a perfect crystal's. Glassy ones have 0.15 to 0.4 of it, and some lie between.", "The hybrid's gaps of these glasses can miss those of real films by about 2 eV either way. Silica's is 9.9 eV against a measured 8.9 (Afanas'ev and Stesmans, 2000), and MgO's barriers on GaN are 2.3 eV for holes and 0.1 for electrons, against a measured 1.2 and 2.8 (Supardan and colleagues, 2019)."], "quench_ps": 13.8, "partly_crystallised": false, "strongest_bragg_peak_of_the_cations": 0.219, "barriers_ev": {"electrons": -0.023, "holes": 2.25}, "r2scan_gap_at_one_k_point_ev": 1.895, "largest_force_left_ev_angstrom": 0.045, "structure_from_learned_potential": {"lattice_angstrom": [[9.228, 5.328, 0.0], [-9.228, 5.328, 0.0], [0.0, 0.0, 45.801]], "sites_fractional": [["Si", 0.9972, 0.5018, 0.5991], ["Si", 0.1678, 0.8334, 0.5979], ["Si", 0.0013, 0.004, 0.6], ["Si", 0.1694, 0.3382, 0.5975], ["Si", 0.3331, 0.6639, 0.598], ["Si", 0.3331, 0.1659, 0.5985], ["Si", 0.4954, 0.4969, 0.5965], ["Si", 0.6657, 0.8386, 0.5995], ["Si", 0.4981, 0.0, 0.5985], ["Si", 0.6619, 0.3348, 0.599], ["Si", 0.8267, 0.6651, 0.5995], ["Si", 0.8333, 0.168, 0.599], ["C", 0.166, 0.6652, 0.5848], ["C", 0.3334, 0.0003, 0.5841], ["C", 0.167, 0.1683, 0.5851], ["C", 0.333, 0.501, 0.583], ["C", 0.4982, 0.834, 0.5849], ["C", 0.4977, 0.3319, 0.5836], ["C", 0.6635, 0.6692, 0.5852], ["C", 0.8343, 0.002, 0.5851], ["C", 0.6659, 0.1683, 0.5856], ["C", 0.8302, 0.5004, 0.5852], ["C", 0.9974, 0.8333, 0.5862], ["C", 0.999, 0.335, 0.5853], ["Si", 0.1664, 0.6662, 0.5436], ["Si", 0.3336, 0.0002, 0.5433], ["Si", 0.1667, 0.1667, 0.5437], ["Si", 0.3332, 0.5002, 0.5427], ["Si", 0.4997, 0.8335, 0.5436], ["Si", 0.4995, 0.3327, 0.5431], ["Si", 0.6664, 0.6676, 0.5437], ["Si", 0.8337, 0.0003, 0.5438], ["Si", 0.6665, 0.1671, 0.5439], ["Si", 0.8327, 0.5001, 0.5438], ["Si", 0.9991, 0.8333, 0.5442], ["Si", 0.9995, 0.3335, 0.5437], ["C", 0.1667, 0.5, 0.5297], ["C", 0.3333, 0.8333, 0.5297], ["C", 0.1667, 1.0, 0.5297], ["C", 0.3333, 0.3333, 0.5297], ["C", 0.5, 0.6667, 0.5297], ["C", 0.5, 0.1667, 0.5297], ["C", 0.6667, 0.5, 0.5297], ["C", 0.8333, 0.8333, 0.5297], ["C", 0.6667, 1.0, 0.5297], ["C", 0.8333, 0.3333, 0.5297], ["C", 0.0, 0.6667, 0.5297], ["C", 0.0, 0.1667, 0.5297], ["Si", 0.1667, 0.5, 0.4884], ["Si", 0.3333, 0.8333, 0.4884], ["Si", 0.1667, 1.0, 0.4884], ["Si", 0.3333, 0.3333, 0.4884], ["Si", 0.5, 0.6667, 0.4884], ["Si", 0.5, 0.1667, 0.4884], ["Si", 0.6667, 0.5, 0.4884], ["Si", 0.8333, 0.8333, 0.4884], ["Si", 0.6667, 1.0, 0.4884], ["Si", 0.8333, 0.3333, 0.4884], ["Si", 0.0, 0.6667, 0.4884], ["Si", 0.0, 0.1667, 0.4884], ["C", 0.1667, 0.6667, 0.4746], ["C", 0.3333, 0.0, 0.4746], ["C", 0.1667, 0.1667, 0.4746], ["C", 0.3333, 0.5, 0.4746], ["C", 0.5, 0.8333, 0.4746], ["C", 0.5, 0.3333, 0.4746], ["C", 0.6667, 0.6667, 0.4746], ["C", 0.8333, 0.0, 0.4746], ["C", 0.6667, 0.1667, 0.4746], ["C", 0.8333, 0.5, 0.4746], ["C", 0.0, 0.8333, 0.4746], ["C", 0.0, 0.3333, 0.4746], ["Si", 0.1667, 0.6667, 0.4334], ["Si", 0.3333, 0.0, 0.4334], ["Si", 0.1667, 0.1667, 0.4334], ["Si", 0.3333, 0.5, 0.4334], ["Si", 0.5, 0.8333, 0.4334], ["Si", 0.5, 0.3333, 0.4334], ["Si", 0.6667, 0.6667, 0.4334], ["Si", 0.8333, 0.0, 0.4334], ["Si", 0.6667, 0.1667, 0.4334], ["Si", 0.8333, 0.5, 0.4334], ["Si", 0.0, 0.8333, 0.4334], ["Si", 0.0, 0.3333, 0.4334], ["C", 1.0, 0.5, 0.4198], ["C", 0.1667, 0.8333, 0.4198], ["C", 0.0, 0.0, 0.4198], ["C", 0.1667, 0.3333, 0.4198], ["C", 0.3333, 0.6667, 0.4198], ["C", 0.3333, 0.1667, 0.4198], ["C", 0.5, 0.5, 0.4198], ["C", 0.6667, 0.8333, 0.4198], ["C", 0.5, 1.0, 0.4198], ["C", 0.6667, 0.3333, 0.4198], ["C", 0.8333, 0.6667, 0.4198], ["C", 0.8333, 0.1667, 0.4198], ["Si", 1.0, 0.5, 0.3784], ["Si", 0.1667, 0.8333, 0.3784], ["Si", 0.0, 0.0, 0.3784], ["Si", 0.1667, 0.3333, 0.3784], ["Si", 0.3333, 0.6667, 0.3784], ["Si", 0.3333, 0.1667, 0.3784], ["Si", 0.5, 0.5, 0.3784], ["Si", 0.6667, 0.8333, 0.3784], ["Si", 0.5, 1.0, 0.3784], ["Si", 0.6667, 0.3333, 0.3784], ["Si", 0.8333, 0.6667, 0.3784], ["Si", 0.8333, 0.1667, 0.3784], ["C", 0.1667, 0.6667, 0.3647], ["C", 0.3333, 0.0, 0.3647], ["C", 0.1667, 0.1667, 0.3647], ["C", 0.3333, 0.5, 0.3647], ["C", 0.5, 0.8333, 0.3647], ["C", 0.5, 0.3333, 0.3647], ["C", 0.6667, 0.6667, 0.3647], ["C", 0.8333, 0.0, 0.3647], ["C", 0.6667, 0.1667, 0.3647], ["C", 0.8333, 0.5, 0.3647], ["C", 0.0, 0.8333, 0.3647], ["C", 0.0, 0.3333, 0.3647], ["H", 0.1667, 0.6667, 0.3413], ["H", 0.3333, 0.0, 0.3413], ["H", 0.1667, 0.1667, 0.3413], ["H", 0.3333, 0.5, 0.3413], ["H", 0.5, 0.8333, 0.3413], ["H", 0.5, 0.3333, 0.3413], ["H", 0.6667, 0.6667, 0.3413], ["H", 0.8333, 0.0, 0.3413], ["H", 0.6667, 0.1667, 0.3413], ["H", 0.8333, 0.5, 0.3413], ["H", 0.0, 0.8333, 0.3413], ["H", 0.0, 0.3333, 0.3413], ["Si", 0.0007, 0.5016, 0.9989], ["Si", 0.1697, 0.8342, 0.9994], ["Si", 0.0001, 0.0006, 0.9994], ["Si", 0.159, 0.3284, 0.9977], ["Si", 0.3347, 0.6653, 0.9986], ["Si", 0.3335, 0.1703, 0.0007], ["Si", 0.499, 0.4986, 0.9989], ["Si", 0.6737, 0.8413, 0.999], ["Si", 0.5012, 0.006, 0.0], ["Si", 0.6647, 0.3322, 0.0018], ["Si", 0.8307, 0.6633, 0.9985], ["Si", 0.8298, 0.1691, 0.0014], ["C", 0.1688, 0.6674, 0.0128], ["C", 0.3331, 0.0019, 0.0136], ["C", 0.1656, 0.167, 0.013], ["C", 0.3297, 0.4969, 0.0122], ["C", 0.5011, 0.8359, 0.012], ["C", 0.4996, 0.3345, 0.0145], ["C", 0.6669, 0.6687, 0.0127], ["C", 0.8367, 0.004, 0.0141], ["C", 0.664, 0.167, 0.0152], ["C", 0.8333, 0.5, 0.0132], ["C", 0.9996, 0.8319, 0.0123], ["C", 0.9992, 0.3355, 0.0136], ["Si", 0.1671, 0.6665, 0.0545], ["Si", 0.3333, 0.0002, 0.055], ["Si", 0.1663, 0.167, 0.0547], ["Si", 0.3322, 0.4992, 0.0541], ["Si", 0.5001, 0.8336, 0.0543], ["Si", 0.4998, 0.3338, 0.0553], ["Si", 0.6669, 0.6671, 0.0543], ["Si", 0.834, 0.0004, 0.055], ["Si", 0.6659, 0.1664, 0.0557], ["Si", 0.8336, 0.5003, 0.0548], ["Si", 0.9996, 0.8329, 0.0543], ["Si", 0.0004, 0.3342, 0.0547], ["C", 0.1667, 0.5, 0.0686], ["C", 0.3333, 0.8333, 0.0686], ["C", 0.1667, 1.0, 0.0686], ["C", 0.3333, 0.3333, 0.0686], ["C", 0.5, 0.6667, 0.0686], ["C", 0.5, 0.1667, 0.0686], ["C", 0.6667, 0.5, 0.0686], ["C", 0.8333, 0.8333, 0.0686], ["C", 0.6667, 1.0, 0.0686], ["C", 0.8333, 0.3333, 0.0686], ["C", 0.0, 0.6667, 0.0686], ["C", 0.0, 0.1667, 0.0686], ["Si", 0.1667, 0.5, 0.1099], ["Si", 0.3333, 0.8333, 0.1099], ["Si", 0.1667, 1.0, 0.1099], ["Si", 0.3333, 0.3333, 0.1099], ["Si", 0.5, 0.6667, 0.1099], ["Si", 0.5, 0.1667, 0.1099], ["Si", 0.6667, 0.5, 0.1099], ["Si", 0.8333, 0.8333, 0.1099], ["Si", 0.6667, 1.0, 0.1099], ["Si", 0.8333, 0.3333, 0.1099], ["Si", 0.0, 0.6667, 0.1099], ["Si", 0.0, 0.1667, 0.1099], ["C", 0.1667, 0.6667, 0.1237], ["C", 0.3333, 0.0, 0.1237], ["C", 0.1667, 0.1667, 0.1237], ["C", 0.3333, 0.5, 0.1237], ["C", 0.5, 0.8333, 0.1237], ["C", 0.5, 0.3333, 0.1237], ["C", 0.6667, 0.6667, 0.1237], ["C", 0.8333, 0.0, 0.1237], ["C", 0.6667, 0.1667, 0.1237], ["C", 0.8333, 0.5, 0.1237], ["C", 0.0, 0.8333, 0.1237], ["C", 0.0, 0.3333, 0.1237], ["Si", 0.1667, 0.6667, 0.1649], ["Si", 0.3333, 0.0, 0.1649], ["Si", 0.1667, 0.1667, 0.1649], ["Si", 0.3333, 0.5, 0.1649], ["Si", 0.5, 0.8333, 0.1649], ["Si", 0.5, 0.3333, 0.1649], ["Si", 0.6667, 0.6667, 0.1649], ["Si", 0.8333, 0.0, 0.1649], ["Si", 0.6667, 0.1667, 0.1649], ["Si", 0.8333, 0.5, 0.1649], ["Si", 0.0, 0.8333, 0.1649], ["Si", 0.0, 0.3333, 0.1649], ["C", 1.0, 0.5, 0.1785], ["C", 0.1667, 0.8333, 0.1785], ["C", 0.0, 0.0, 0.1785], ["C", 0.1667, 0.3333, 0.1785], ["C", 0.3333, 0.6667, 0.1785], ["C", 0.3333, 0.1667, 0.1785], ["C", 0.5, 0.5, 0.1785], ["C", 0.6667, 0.8333, 0.1785], ["C", 0.5, 1.0, 0.1785], ["C", 0.6667, 0.3333, 0.1785], ["C", 0.8333, 0.6667, 0.1785], ["C", 0.8333, 0.1667, 0.1785], ["Si", 1.0, 0.5, 0.2199], ["Si", 0.1667, 0.8333, 0.2199], ["Si", 0.0, 0.0, 0.2199], ["Si", 0.1667, 0.3333, 0.2199], ["Si", 0.3333, 0.6667, 0.2199], ["Si", 0.3333, 0.1667, 0.2199], ["Si", 0.5, 0.5, 0.2199], ["Si", 0.6667, 0.8333, 0.2199], ["Si", 0.5, 1.0, 0.2199], ["Si", 0.6667, 0.3333, 0.2199], ["Si", 0.8333, 0.6667, 0.2199], ["Si", 0.8333, 0.1667, 0.2199], ["C", 0.1667, 0.6667, 0.2337], ["C", 0.3333, 0.0, 0.2337], ["C", 0.1667, 0.1667, 0.2337], ["C", 0.3333, 0.5, 0.2337], ["C", 0.5, 0.8333, 0.2337], ["C", 0.5, 0.3333, 0.2337], ["C", 0.6667, 0.6667, 0.2337], ["C", 0.8333, 0.0, 0.2337], ["C", 0.6667, 0.1667, 0.2337], ["C", 0.8333, 0.5, 0.2337], ["C", 0.0, 0.8333, 0.2337], ["C", 0.0, 0.3333, 0.2337], ["H", 0.1667, 0.6667, 0.257], ["H", 0.3333, 0.0, 0.257], ["H", 0.1667, 0.1667, 0.257], ["H", 0.3333, 0.5, 0.257], ["H", 0.5, 0.8333, 0.257], ["H", 0.5, 0.3333, 0.257], ["H", 0.6667, 0.6667, 0.257], ["H", 0.8333, 0.0, 0.257], ["H", 0.6667, 0.1667, 0.257], ["H", 0.8333, 0.5, 0.257], ["H", 0.0, 0.8333, 0.257], ["H", 0.0, 0.3333, 0.257], ["O", 0.5084, 0.8118, 0.9071], ["Ti", 0.9012, 0.0149, 0.7247], ["O", 0.0858, 0.2778, 0.7384], ["O", 0.1947, 0.8958, 0.8509], ["Ti", 0.1701, 0.4668, 0.7196], ["O", 0.8872, 0.1747, 0.8111], ["O", 0.3476, 0.1826, 0.9643], ["O", 0.5462, 0.5859, 0.6784], ["O", 0.5796, 0.1862, 0.7341], ["O", 0.6548, 0.617, 0.8994], ["O", 0.9369, 0.3196, 0.9148], ["Ti", 0.5397, 0.3389, 0.7248], ["O", 0.8143, 0.0631, 0.6906], ["O", 0.0992, 0.6206, 0.8094], ["Ti", 0.6773, 0.0092, 0.6606], ["Ti", 0.7835, 0.5015, 0.8176], ["O", 0.7985, 0.6471, 0.6351], ["O", 0.7786, 0.092, 0.7444], ["O", 0.4814, 0.4787, 0.6319], ["Er", 0.5234, 0.6874, 0.7182], ["O", 0.7869, 0.5082, 0.6847], ["O", 0.6417, 0.5707, 0.8028], ["O", 0.3336, 0.0083, 0.6816], ["Er", 0.5562, 0.6774, 0.9362], ["O", 0.2566, 0.4018, 0.7956], ["O", 0.3389, 0.1541, 0.634], ["Er", 0.1067, 0.9282, 0.6681], ["Er", 0.4658, 0.4043, 0.8894], ["O", 0.5838, 0.3088, 0.9126], ["O", 0.0121, 0.4025, 0.6901], ["Ti", 0.9611, 0.5282, 0.6737], ["O", 0.945, 0.0111, 0.7655], ["Er", 0.7872, 0.7063, 0.7641], ["Ti", 0.0646, 0.6534, 0.7732], ["O", 0.6317, 0.1447, 0.6807], ["Er", 0.0034, 0.8248, 0.937], ["O", 0.1801, 0.8381, 0.9635], ["O", 0.612, 0.0355, 0.7954], ["O", 0.5407, 0.8829, 0.6893], ["Er", 0.0559, 0.6411, 0.8632], ["O", 0.3395, 0.6641, 0.962], ["Ti", 0.2416, 0.3076, 0.7602], ["O", 0.654, 0.3191, 0.9657], ["Ti", 0.8128, 0.7419, 0.8794], ["O", 0.2431, 0.3572, 0.6857], ["O", 0.8718, 0.4122, 0.8383], ["Ti", 0.6501, 0.5061, 0.66], ["O", 0.5024, 0.0016, 0.635], ["O", 0.0887, 0.7126, 0.6832], ["O", 0.4995, 0.4951, 0.9639], ["Er", 0.382, 0.6646, 0.8716], ["O", 0.5063, 0.8672, 0.745], ["O", 0.3116, 0.613, 0.6914], ["O", 0.5039, 0.0435, 0.8593], ["Ti", 0.4864, 0.1804, 0.943], ["Er", 0.8209, 0.4403, 0.931], ["Er", 0.4216, 0.3509, 0.8167], ["O", 0.3593, 0.2147, 0.8585], ["O", 0.771, 0.824, 0.7245], ["Er", 0.0264, 0.2091, 0.6669], ["O", 0.4992, 0.0281, 0.9634], ["O", 0.8116, 0.1688, 0.9666], ["O", 0.5089, 0.3215, 0.684], ["Ti", 0.3488, 0.4974, 0.661], ["O", 0.4742, 0.5309, 0.8488], ["O", 0.0444, 0.0458, 0.699], ["Er", 0.3585, 0.8442, 0.9322], ["O", 0.4508, 0.7423, 0.8193], ["Ti", 0.4777, 0.1604, 0.6621], ["O", 0.6145, 0.3221, 0.8187], ["Er", 0.1551, 0.476, 0.9305], ["O", 0.7168, 0.8069, 0.8524], ["O", 0.1102, 0.5688, 0.7434], ["O", 0.1313, 0.3088, 0.9621], ["Ti", 0.6036, 0.7039, 0.8231], ["Er", 0.6925, 0.1792, 0.8332], ["O", 0.1832, 0.3566, 0.6329], ["O", 0.2049, 0.6837, 0.9019], ["O", 0.3382, 0.6516, 0.6339], ["Er", 0.1815, 0.9551, 0.8026], ["O", 0.18, 0.8361, 0.6329], ["Er", 0.3222, 0.7985, 0.6668], ["O", 0.3335, 0.5012, 0.7417], ["O", 0.1642, 0.5094, 0.8572], ["O", 0.6411, 0.3375, 0.6348], ["O", 0.69, 0.8595, 0.9636], ["O", 0.2978, 0.8591, 0.7834], ["Ti", 0.6187, 0.0528, 0.7203], ["O", 0.6899, 0.8314, 0.7888], ["O", 0.9063, 0.9034, 0.9026], ["O", 0.8568, 0.5355, 0.7799], ["Ti", 0.4657, 0.8601, 0.7851], ["O", 0.0027, 0.5072, 0.963], ["O", 0.8332, 0.1628, 0.6351], ["Ti", 0.8034, 0.0377, 0.7825], ["O", 0.9209, 0.6504, 0.9012], ["O", 0.2633, 0.1693, 0.7899], ["Er", 0.0775, 0.4062, 0.818], ["O", 0.0278, 0.8051, 0.7706], ["O", 0.0133, 0.0188, 0.6358], ["Er", 0.9077, 0.1106, 0.9357], ["O", 0.8338, 0.6534, 0.9623], ["O", 0.6222, 0.5261, 0.7371], ["O", 0.3498, 0.0359, 0.9126], ["O", 0.3641, 0.267, 0.7385], ["O", 0.3508, 0.5007, 0.9071], ["O", 0.8637, 0.6624, 0.8441], ["Ti", 0.348, 0.0439, 0.8712], ["O", 0.9994, 0.9996, 0.9632], ["O", 0.9893, 0.5059, 0.6348], ["O", 0.6664, 0.8654, 0.6348]]}, "structure_after_r2scan": {"lattice_angstrom": [[9.228, 5.328, 0.0], [-9.228, 5.328, 0.0], [0.0, 0.0, 45.801]], "sites_fractional": [["Si", 0.998, 0.5006, 0.5992], ["Si", 0.1693, 0.8319, 0.5982], ["Si", 0.0026, 0.0027, 0.6002], ["Si", 0.1701, 0.3369, 0.5979], ["Si", 0.334, 0.6628, 0.5982], ["Si", 0.3336, 0.1644, 0.5986], ["Si", 0.4962, 0.4955, 0.5966], ["Si", 0.6665, 0.837, 0.5993], ["Si", 0.4989, 0.9984, 0.5984], ["Si", 0.6626, 0.3337, 0.599], ["Si", 0.8277, 0.6638, 0.5995], ["Si", 0.8348, 0.1665, 0.5992], ["C", 0.1667, 0.6641, 0.5851], ["C", 0.3341, 0.9992, 0.5843], ["C", 0.1678, 0.1674, 0.5853], ["C", 0.3336, 0.4999, 0.5834], ["C", 0.4989, 0.8327, 0.585], ["C", 0.4983, 0.3308, 0.5838], ["C", 0.6643, 0.6678, 0.5855], ["C", 0.8353, 0.0006, 0.5853], ["C", 0.667, 0.1671, 0.5861], ["C", 0.831, 0.4994, 0.5854], ["C", 0.9987, 0.8321, 0.5867], ["C", 0.9998, 0.334, 0.5856], ["Si", 0.1666, 0.6659, 0.5436], ["Si", 0.3337, 1.0, 0.5434], ["Si", 0.1669, 0.1666, 0.5438], ["Si", 0.3332, 0.5, 0.5428], ["Si", 0.4996, 0.8331, 0.5436], ["Si", 0.4994, 0.3324, 0.5431], ["Si", 0.6664, 0.6674, 0.5437], ["Si", 0.8339, 0.0001, 0.5439], ["Si", 0.6667, 0.1669, 0.5439], ["Si", 0.8328, 0.4998, 0.5438], ["Si", 0.9993, 0.833, 0.5443], ["Si", 0.9997, 0.3333, 0.5438], ["C", 0.1667, 0.5, 0.5297], ["C", 0.3333, 0.8333, 0.5297], ["C", 0.1667, 1.0, 0.5297], ["C", 0.3333, 0.3333, 0.5297], ["C", 0.5, 0.6667, 0.5297], ["C", 0.5, 0.1667, 0.5297], ["C", 0.6667, 0.5, 0.5297], ["C", 0.8333, 0.8333, 0.5297], ["C", 0.6667, 1.0, 0.5297], ["C", 0.8333, 0.3333, 0.5297], ["C", 0.0, 0.6667, 0.5297], ["C", 0.0, 0.1667, 0.5297], ["Si", 0.1667, 0.5, 0.4884], ["Si", 0.3333, 0.8333, 0.4884], ["Si", 0.1667, 1.0, 0.4884], ["Si", 0.3333, 0.3333, 0.4884], ["Si", 0.5, 0.6667, 0.4884], ["Si", 0.5, 0.1667, 0.4884], ["Si", 0.6667, 0.5, 0.4884], ["Si", 0.8333, 0.8333, 0.4884], ["Si", 0.6667, 1.0, 0.4884], ["Si", 0.8333, 0.3333, 0.4884], ["Si", 0.0, 0.6667, 0.4884], ["Si", 0.0, 0.1667, 0.4884], ["C", 0.1667, 0.6667, 0.4746], ["C", 0.3333, 0.0, 0.4746], ["C", 0.1667, 0.1667, 0.4746], ["C", 0.3333, 0.5, 0.4746], ["C", 0.5, 0.8333, 0.4746], ["C", 0.5, 0.3333, 0.4746], ["C", 0.6667, 0.6667, 0.4746], ["C", 0.8333, 0.0, 0.4746], ["C", 0.6667, 0.1667, 0.4746], ["C", 0.8333, 0.5, 0.4746], ["C", 0.0, 0.8333, 0.4746], ["C", 0.0, 0.3333, 0.4746], ["Si", 0.1667, 0.6667, 0.4334], ["Si", 0.3333, 0.0, 0.4334], ["Si", 0.1667, 0.1667, 0.4334], ["Si", 0.3333, 0.5, 0.4334], ["Si", 0.5, 0.8333, 0.4334], ["Si", 0.5, 0.3333, 0.4334], ["Si", 0.6667, 0.6667, 0.4334], ["Si", 0.8333, 0.0, 0.4334], ["Si", 0.6667, 0.1667, 0.4334], ["Si", 0.8333, 0.5, 0.4334], ["Si", 0.0, 0.8333, 0.4334], ["Si", 0.0, 0.3333, 0.4334], ["C", 1.0, 0.5, 0.4198], ["C", 0.1667, 0.8333, 0.4198], ["C", 0.0, 0.0, 0.4198], ["C", 0.1667, 0.3333, 0.4198], ["C", 0.3333, 0.6667, 0.4198], ["C", 0.3333, 0.1667, 0.4198], ["C", 0.5, 0.5, 0.4198], ["C", 0.6667, 0.8333, 0.4198], ["C", 0.5, 1.0, 0.4198], ["C", 0.6667, 0.3333, 0.4198], ["C", 0.8333, 0.6667, 0.4198], ["C", 0.8333, 0.1667, 0.4198], ["Si", 1.0, 0.5, 0.3784], ["Si", 0.1667, 0.8333, 0.3784], ["Si", 0.0, 0.0, 0.3784], ["Si", 0.1667, 0.3333, 0.3784], ["Si", 0.3333, 0.6667, 0.3784], ["Si", 0.3333, 0.1667, 0.3784], ["Si", 0.5, 0.5, 0.3784], ["Si", 0.6667, 0.8333, 0.3784], ["Si", 0.5, 1.0, 0.3784], ["Si", 0.6667, 0.3333, 0.3784], ["Si", 0.8333, 0.6667, 0.3784], ["Si", 0.8333, 0.1667, 0.3784], ["C", 0.1667, 0.6667, 0.3647], ["C", 0.3333, 0.0, 0.3647], ["C", 0.1667, 0.1667, 0.3647], ["C", 0.3333, 0.5, 0.3647], ["C", 0.5, 0.8333, 0.3647], ["C", 0.5, 0.3333, 0.3647], ["C", 0.6667, 0.6667, 0.3647], ["C", 0.8333, 0.0, 0.3647], ["C", 0.6667, 0.1667, 0.3647], ["C", 0.8333, 0.5, 0.3647], ["C", 0.0, 0.8333, 0.3647], ["C", 0.0, 0.3333, 0.3647], ["H", 0.1667, 0.6667, 0.3413], ["H", 0.3333, 0.0, 0.3413], ["H", 0.1667, 0.1667, 0.3413], ["H", 0.3333, 0.5, 0.3413], ["H", 0.5, 0.8333, 0.3413], ["H", 0.5, 0.3333, 0.3413], ["H", 0.6667, 0.6667, 0.3413], ["H", 0.8333, 0.0, 0.3413], ["H", 0.6667, 0.1667, 0.3413], ["H", 0.8333, 0.5, 0.3413], ["H", 0.0, 0.8333, 0.3413], ["H", 0.0, 0.3333, 0.3413], ["Si", 0.0013, 0.501, 0.9992], ["Si", 0.1699, 0.8339, 0.9992], ["Si", 0.0001, 0.0002, 0.9998], ["Si", 0.1604, 0.329, 0.9979], ["Si", 0.3351, 0.666, 0.9987], ["Si", 0.3353, 0.1699, 0.0005], ["Si", 0.4996, 0.4988, 0.9988], ["Si", 0.6727, 0.8379, 0.9995], ["Si", 0.5018, 0.0048, 0.0], ["Si", 0.6665, 0.3318, 0.0019], ["Si", 0.8306, 0.6619, 0.999], ["Si", 0.8301, 0.1663, 0.0012], ["C", 0.1691, 0.6674, 0.0128], ["C", 0.3335, 0.0014, 0.0134], ["C", 0.1671, 0.1671, 0.0127], ["C", 0.3304, 0.4972, 0.0121], ["C", 0.5013, 0.8353, 0.0122], ["C", 0.5008, 0.3344, 0.0141], ["C", 0.667, 0.6668, 0.013], ["C", 0.8362, 0.0021, 0.0143], ["C", 0.6652, 0.1661, 0.0149], ["C", 0.8341, 0.4992, 0.0135], ["C", 1.0, 0.8316, 0.0123], ["C", 0.9993, 0.334, 0.0134], ["Si", 0.1672, 0.6666, 0.0545], ["Si", 0.3333, 0.0001, 0.0548], ["Si", 0.1667, 0.1671, 0.0546], ["Si", 0.3322, 0.4992, 0.0541], ["Si", 0.5, 0.8336, 0.0543], ["Si", 0.5, 0.3337, 0.0551], ["Si", 0.6669, 0.6666, 0.0544], ["Si", 0.834, 0.0001, 0.055], ["Si", 0.6661, 0.1662, 0.0556], ["Si", 0.8335, 0.4999, 0.0549], ["Si", 0.9997, 0.8328, 0.0543], ["Si", 0.0003, 0.3338, 0.0546], ["C", 0.1667, 0.5, 0.0686], ["C", 0.3333, 0.8333, 0.0686], ["C", 0.1667, 1.0, 0.0686], ["C", 0.3333, 0.3333, 0.0686], ["C", 0.5, 0.6667, 0.0686], ["C", 0.5, 0.1667, 0.0686], ["C", 0.6667, 0.5, 0.0686], ["C", 0.8333, 0.8333, 0.0686], ["C", 0.6667, 1.0, 0.0686], ["C", 0.8333, 0.3333, 0.0686], ["C", 0.0, 0.6667, 0.0686], ["C", 0.0, 0.1667, 0.0686], ["Si", 0.1667, 0.5, 0.1099], ["Si", 0.3333, 0.8333, 0.1099], ["Si", 0.1667, 1.0, 0.1099], ["Si", 0.3333, 0.3333, 0.1099], ["Si", 0.5, 0.6667, 0.1099], ["Si", 0.5, 0.1667, 0.1099], ["Si", 0.6667, 0.5, 0.1099], ["Si", 0.8333, 0.8333, 0.1099], ["Si", 0.6667, 1.0, 0.1099], ["Si", 0.8333, 0.3333, 0.1099], ["Si", 0.0, 0.6667, 0.1099], ["Si", 0.0, 0.1667, 0.1099], ["C", 0.1667, 0.6667, 0.1237], ["C", 0.3333, 0.0, 0.1237], ["C", 0.1667, 0.1667, 0.1237], ["C", 0.3333, 0.5, 0.1237], ["C", 0.5, 0.8333, 0.1237], ["C", 0.5, 0.3333, 0.1237], ["C", 0.6667, 0.6667, 0.1237], ["C", 0.8333, 0.0, 0.1237], ["C", 0.6667, 0.1667, 0.1237], ["C", 0.8333, 0.5, 0.1237], ["C", 0.0, 0.8333, 0.1237], ["C", 0.0, 0.3333, 0.1237], ["Si", 0.1667, 0.6667, 0.1649], ["Si", 0.3333, 0.0, 0.1649], ["Si", 0.1667, 0.1667, 0.1649], ["Si", 0.3333, 0.5, 0.1649], ["Si", 0.5, 0.8333, 0.1649], ["Si", 0.5, 0.3333, 0.1649], ["Si", 0.6667, 0.6667, 0.1649], ["Si", 0.8333, 0.0, 0.1649], ["Si", 0.6667, 0.1667, 0.1649], ["Si", 0.8333, 0.5, 0.1649], ["Si", 0.0, 0.8333, 0.1649], ["Si", 0.0, 0.3333, 0.1649], ["C", 1.0, 0.5, 0.1785], ["C", 0.1667, 0.8333, 0.1785], ["C", 0.0, 0.0, 0.1785], ["C", 0.1667, 0.3333, 0.1785], ["C", 0.3333, 0.6667, 0.1785], ["C", 0.3333, 0.1667, 0.1785], ["C", 0.5, 0.5, 0.1785], ["C", 0.6667, 0.8333, 0.1785], ["C", 0.5, 1.0, 0.1785], ["C", 0.6667, 0.3333, 0.1785], ["C", 0.8333, 0.6667, 0.1785], ["C", 0.8333, 0.1667, 0.1785], ["Si", 1.0, 0.5, 0.2199], ["Si", 0.1667, 0.8333, 0.2199], ["Si", 0.0, 0.0, 0.2199], ["Si", 0.1667, 0.3333, 0.2199], ["Si", 0.3333, 0.6667, 0.2199], ["Si", 0.3333, 0.1667, 0.2199], ["Si", 0.5, 0.5, 0.2199], ["Si", 0.6667, 0.8333, 0.2199], ["Si", 0.5, 1.0, 0.2199], ["Si", 0.6667, 0.3333, 0.2199], ["Si", 0.8333, 0.6667, 0.2199], ["Si", 0.8333, 0.1667, 0.2199], ["C", 0.1667, 0.6667, 0.2337], ["C", 0.3333, 0.0, 0.2337], ["C", 0.1667, 0.1667, 0.2337], ["C", 0.3333, 0.5, 0.2337], ["C", 0.5, 0.8333, 0.2337], ["C", 0.5, 0.3333, 0.2337], ["C", 0.6667, 0.6667, 0.2337], ["C", 0.8333, 0.0, 0.2337], ["C", 0.6667, 0.1667, 0.2337], ["C", 0.8333, 0.5, 0.2337], ["C", 0.0, 0.8333, 0.2337], ["C", 0.0, 0.3333, 0.2337], ["H", 0.1667, 0.6667, 0.257], ["H", 0.3333, 0.0, 0.257], ["H", 0.1667, 0.1667, 0.257], ["H", 0.3333, 0.5, 0.257], ["H", 0.5, 0.8333, 0.257], ["H", 0.5, 0.3333, 0.257], ["H", 0.6667, 0.6667, 0.257], ["H", 0.8333, 0.0, 0.257], ["H", 0.6667, 0.1667, 0.257], ["H", 0.8333, 0.5, 0.257], ["H", 0.0, 0.8333, 0.257], ["H", 0.0, 0.3333, 0.257], ["O", 0.5054, 0.8112, 0.9075], ["Ti", 0.9136, 0.0182, 0.7252], ["O", 0.1088, 0.2745, 0.7394], ["O", 0.2123, 0.8984, 0.8503], ["Ti", 0.1823, 0.4574, 0.718], ["O", 0.923, 0.1967, 0.8109], ["O", 0.3528, 0.1813, 0.9639], ["O", 0.5483, 0.5812, 0.6791], ["O", 0.6213, 0.2071, 0.7334], ["O", 0.6598, 0.6219, 0.9009], ["O", 0.9473, 0.3327, 0.9152], ["Ti", 0.572, 0.3542, 0.7246], ["O", 0.8163, 0.07, 0.6926], ["O", 0.1225, 0.6388, 0.8035], ["Ti", 0.6766, 0.0065, 0.6598], ["Ti", 0.7946, 0.5108, 0.8184], ["O", 0.7998, 0.6447, 0.6354], ["O", 0.8059, 0.1033, 0.7461], ["O", 0.4838, 0.4778, 0.6322], ["Er", 0.5337, 0.6936, 0.7171], ["O", 0.7896, 0.501, 0.6851], ["O", 0.6517, 0.5754, 0.8032], ["O", 0.3351, 0.0048, 0.6817], ["Er", 0.5532, 0.6781, 0.9364], ["O", 0.2829, 0.414, 0.7959], ["O", 0.3391, 0.152, 0.6344], ["Er", 0.1133, 0.9277, 0.6672], ["Er", 0.4744, 0.4108, 0.8901], ["O", 0.5935, 0.3179, 0.913], ["O", 0.0187, 0.3981, 0.6899], ["Ti", 0.9663, 0.5248, 0.6739], ["O", 0.9574, 0.0005, 0.7657], ["Er", 0.8014, 0.7212, 0.7645], ["Ti", 0.0492, 0.6348, 0.7689], ["O", 0.6337, 0.1426, 0.6799], ["Er", 0.9988, 0.8239, 0.9388], ["O", 0.1789, 0.8376, 0.9631], ["O", 0.6521, 0.0521, 0.7975], ["O", 0.5461, 0.8824, 0.6894], ["Er", 0.069, 0.6524, 0.8638], ["O", 0.3399, 0.6671, 0.9619], ["Ti", 0.2697, 0.3178, 0.7607], ["O", 0.6608, 0.3198, 0.9657], ["Ti", 0.8205, 0.7459, 0.881], ["O", 0.2442, 0.3562, 0.686], ["O", 0.8977, 0.4302, 0.8363], ["Ti", 0.6541, 0.5027, 0.6594], ["O", 0.5037, 0.9982, 0.6353], ["O", 0.0932, 0.7109, 0.6834], ["O", 0.4994, 0.4977, 0.9638], ["Er", 0.3906, 0.6649, 0.872], ["O", 0.5324, 0.8824, 0.746], ["O", 0.3199, 0.6148, 0.6914], ["O", 0.5299, 0.0654, 0.8588], ["Ti", 0.4949, 0.1837, 0.9428], ["Er", 0.8273, 0.4468, 0.9317], ["Er", 0.434, 0.3519, 0.8181], ["O", 0.3713, 0.2231, 0.8597], ["O", 0.7758, 0.8287, 0.7252], ["Er", 0.0279, 0.2045, 0.6662], ["O", 0.4995, 0.0259, 0.9634], ["O", 0.8151, 0.161, 0.9661], ["O", 0.5136, 0.319, 0.6848], ["Ti", 0.3533, 0.4985, 0.6606], ["O", 0.4834, 0.533, 0.8498], ["O", 0.0472, 0.0449, 0.6974], ["Er", 0.358, 0.8462, 0.9321], ["O", 0.4662, 0.7511, 0.82], ["Ti", 0.479, 0.1587, 0.6622], ["O", 0.6306, 0.3321, 0.8226], ["Er", 0.1615, 0.4865, 0.9312], ["O", 0.7256, 0.8085, 0.8538], ["O", 0.1124, 0.552, 0.7421], ["O", 0.1331, 0.3117, 0.9617], ["Ti", 0.615, 0.7091, 0.8236], ["Er", 0.7211, 0.1967, 0.8336], ["O", 0.184, 0.3543, 0.6335], ["O", 0.2078, 0.6811, 0.9024], ["O", 0.3407, 0.6517, 0.6344], ["Er", 0.1912, 0.952, 0.801], ["O", 0.1846, 0.8342, 0.6334], ["Er", 0.3244, 0.7972, 0.6668], ["O", 0.3521, 0.5054, 0.7405], ["O", 0.18, 0.5309, 0.8544], ["O", 0.6421, 0.3364, 0.6349], ["O", 0.6857, 0.8476, 0.9643], ["O", 0.3579, 0.9203, 0.7879], ["Ti", 0.6452, 0.0626, 0.7197], ["O", 0.7118, 0.8412, 0.7909], ["O", 0.9143, 0.9066, 0.9036], ["O", 0.854, 0.5322, 0.7794], ["Ti", 0.4968, 0.8805, 0.7865], ["O", 0.0047, 0.5071, 0.9632], ["O", 0.8366, 0.1597, 0.6356], ["Ti", 0.8321, 0.0516, 0.7837], ["O", 0.9287, 0.6542, 0.902], ["O", 0.2743, 0.1712, 0.7921], ["Er", 0.1051, 0.4305, 0.8151], ["O", 0.0442, 0.8036, 0.7672], ["O", 0.0159, 0.0168, 0.6362], ["Er", 0.9351, 0.1328, 0.9364], ["O", 0.8349, 0.6505, 0.9627], ["O", 0.6502, 0.5408, 0.7368], ["O", 0.3648, 0.0389, 0.9112], ["O", 0.4035, 0.2807, 0.7424], ["O", 0.3513, 0.5005, 0.9068], ["O", 0.8766, 0.6689, 0.8449], ["Ti", 0.3668, 0.0522, 0.8701], ["O", 0.9999, 0.0007, 0.9636], ["O", 0.9912, 0.5045, 0.635], ["O", 0.6669, 0.8622, 0.6349]]}, "definitions": "The barrier for holes is the channel's valence edge less the insulator's, and that for electrons is the insulator's conduction edge less the channel's. By our own rule, the glass's valence edge passes over one filled level for every 20 anions, which in oxides usually puts it 0.2 to 0.7 eV under the highest, and with nitrogen can put it further. Its conduction edge passes over up to as many empty levels that are spread over fewer than ten atoms.", "run_times": ["r²SCAN and HSE06 on the channel's crystal in our DFT code (8 atoms): 8 s on 16 vCPUs (Intel Xeon).", "melt, quench and vibrations of the glass with PET-MAD, 6 runs (99 atoms): 1,523 to 1,860 s each on 4 vCPUs (AMD EPYC).", "r²SCAN relaxation of the glass in our DFT code, 6 runs (99 atoms): 269 to 565 s each on 16 vCPUs (Intel Xeon).", "levels of the glass in our DFT code, once with HSE06 and twice with dielectric-dependent PBE0, 6 runs (99 atoms): 310 to 851 s each on 16 vCPUs (Intel Xeon).", "melt and quench of the insulator on the channel with PET-MAD, 10 runs (279 atoms): 729 to 2,580 s each on 16 vCPUs (AMD EPYC, Intel Xeon).", "r²SCAN relaxation of the stack in our DFT code, 10 runs (375 atoms): 301 to 792 s each on 16 vCPUs (Intel Xeon)."]}